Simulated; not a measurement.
{"series": "On α-AlF₃(01-12) with one added AlF₃ unit, one Al atom takes one acnac after another", "what_changes": "their number", "about": "These values are gathered from the members' own records, and the series may have further members that aren't given here. A pair of members is compared in the methods that have both. The methods disagree on it if two put it in opposite orders, each by more than any stated margin, and it's otherwise too close to tell if one is within that margin. Signs are counted likewise. A percentage is null where the mean size is within the margin. Agreement between methods doesn't show that they're right.", "quantities": [{"quantity": "the energy to take up the last ligand from its acid, in eV", "methods_and_checks": ["A model of a step in thermal atomic layer etching. Materials and reagents are varied systematically, so this pair needn't be a known or workable etch. Each value is the energy of its equation's right side less the left, so a large positive one is a very unfavourable step. What isn't in square brackets is a gas. Each gas is the one written molecule, though some would condense or form dimers, as those of Al and Ga do strongly. Plane-wave PAW DFT, with no zero-point terms. Learned potentials proposed the structures, r²SCAN+rVV10 converged them, and any other method is a single point on those. RPBE has no dispersion term, so can put a state that dispersion binds, as it does a large adsorbed molecule, far too high. This sort missed our check against the temperatures at which chlorosilanes and TiCl₄ begin to etch fluoride powders, which tests only an order. Over 17 cases, the energy of an atom's whole removal from one flat face in r²SCAN+rVV10 put 28 of 38 like pairs (74%) in the measured order, where the mark was 75% and chance gives 50%. Those cases rest on seven slabs, and no other ligand or sort of surface was tested. With two or more ligands on the atom, one search alone can miss a far lower form. "], "members": [{"member": "1", "note": "[surface] + Hacnac → [Al with 1 acnac] + HF. acnac is 4-iminopent-2-en-2-olate.", "r²SCAN+rVV10": -0.77, "HSE06-D3(BJ)": -0.76, "rev-vdW-DF2": -0.64, "RPBE": 0.5, "ωB97M-V": -1.0}, {"member": "2", "note": "[Al with 1 acnac] + Hacnac → [Al with 2 acnac] + HF. acnac is 4-iminopent-2-en-2-olate.", "r²SCAN+rVV10": -0.62, "HSE06-D3(BJ)": -0.71, "rev-vdW-DF2": -0.62, "ωB97M-V": -0.54}, {"member": "3", "note": "[Al with 2 acnac] + Hacnac → [Al with 3 acnac] + HF. acnac is 4-iminopent-2-en-2-olate. By a learned potential, the surface with 3 acnac on its Al atom and 3 F fewer is metastable by about 0.4 eV. Its own record lists a doubt.", "r²SCAN+rVV10": 0.02, "HSE06-D3(BJ)": 0.05, "rev-vdW-DF2": 0.17, "RPBE": 1.53, "ωB97M-V": -0.2}]}, {"quantity": "the energy for the atom to leave with its ligands, in eV", "methods_and_checks": ["A model of a step in thermal atomic layer etching. Materials and reagents are varied systematically, so this pair needn't be a known or workable etch. Each value is the energy of its equation's right side less the left, so a large positive one is a very unfavourable step. What isn't in square brackets is a gas. Each gas is the one written molecule, though some would condense or form dimers, as those of Al and Ga do strongly. Plane-wave PAW DFT, with no zero-point terms. Learned potentials proposed the structures, r²SCAN+rVV10 converged them, and any other method is a single point on those. RPBE has no dispersion term, so can put a state that dispersion binds, as it does a large adsorbed molecule, far too high. This sort missed our check against the temperatures at which chlorosilanes and TiCl₄ begin to etch fluoride powders, which tests only an order. Over 17 cases, the energy of an atom's whole removal from one flat face in r²SCAN+rVV10 put 28 of 38 like pairs (74%) in the measured order, where the mark was 75% and chance gives 50%. Those cases rest on seven slabs, and no other ligand or sort of surface was tested. With two or more ligands on the atom, one search alone can miss a far lower form. "], "members": [{"member": "1", "note": "[Al with 1 acnac] → [vacancy] + AlF₂(acnac).", "r²SCAN+rVV10": 3.2, "HSE06-D3(BJ)": 2.86, "rev-vdW-DF2": 2.54, "ωB97M-V": 3.24}, {"member": "2", "note": "[Al with 2 acnac] → [vacancy] + AlF(acnac)₂.", "r²SCAN+rVV10": 4.01, "HSE06-D3(BJ)": 3.76, "rev-vdW-DF2": 3.42, "RPBE": 1.32, "ωB97M-V": 3.96}, {"member": "3", "note": "[Al with 3 acnac] → [vacancy] + Al(acnac)₃. By a learned potential, the surface with 3 acnac on its Al atom and 3 F fewer is metastable by about 0.4 eV. Its own record lists a doubt.", "r²SCAN+rVV10": 4.46, "HSE06-D3(BJ)": 4.17, "rev-vdW-DF2": 3.74, "RPBE": 0.66, "ωB97M-V": 4.55}]}, {"quantity": "the energy of the whole removal from this site, in eV", "methods_and_checks": ["A model of a step in thermal atomic layer etching. Materials and reagents are varied systematically, so this pair needn't be a known or workable etch. Each value is the energy of its equation's right side less the left, so a large positive one is a very unfavourable step. What isn't in square brackets is a gas. Each gas is the one written molecule, though some would condense or form dimers, as those of Al and Ga do strongly. Plane-wave PAW DFT, with no zero-point terms. Learned potentials proposed the structures, r²SCAN+rVV10 converged them, and any other method is a single point on those. RPBE has no dispersion term, so can put a state that dispersion binds, as it does a large adsorbed molecule, far too high. This sort missed our check against the temperatures at which chlorosilanes and TiCl₄ begin to etch fluoride powders, which tests only an order. Over 17 cases, the energy of an atom's whole removal from one flat face in r²SCAN+rVV10 put 28 of 38 like pairs (74%) in the measured order, where the mark was 75% and chance gives 50%. Those cases rest on seven slabs, and no other ligand or sort of surface was tested. With two or more ligands on the atom, one search alone can miss a far lower form. "], "members": [{"member": "1", "note": "[surface] + Hacnac → [vacancy] + AlF₂(acnac) + HF.", "r²SCAN+rVV10": 2.43, "HSE06-D3(BJ)": 2.1, "rev-vdW-DF2": 1.91, "RPBE": 1.03, "ωB97M-V": 2.25}, {"member": "2", "note": "[surface] + 2 Hacnac → [vacancy] + AlF(acnac)₂ + 2 HF.", "r²SCAN+rVV10": 2.61, "HSE06-D3(BJ)": 2.29, "rev-vdW-DF2": 2.16, "RPBE": 1.51, "ωB97M-V": 2.42}, {"member": "3", "note": "[surface] + 3 Hacnac → [vacancy] + Al(acnac)₃ + 3 HF. Its own record lists a doubt.", "r²SCAN+rVV10": 3.08, "HSE06-D3(BJ)": 2.74, "rev-vdW-DF2": 2.66, "RPBE": 2.38, "ωB97M-V": 2.82}], "agreement": {"margin": 0.03, "all methods but RPBE": {"on_each_member's_sign": {"agree": 3, "disagree": 0}, "on_each_pair's_order": {"agree": 3, "disagree": 0}}, "all methods": {"on_each_member's_sign": {"agree": 3, "disagree": 0}, "on_each_pair's_order": {"agree": 3, "disagree": 0}}, "HSE06-D3(BJ) against r²SCAN+rVV10": {"on_each_member's_sign": {"agree": 3, "disagree": 0}, "on_each_pair's_order": {"agree": 3, "disagree": 0}, "mean_difference": -0.33, "mean_absolute_difference_as_percent_of_the_mean_size": 12.2, "mean_absolute_difference_in_changes_between_members_as_percent_of_their_mean_size": 3.1}, "rev-vdW-DF2 against r²SCAN+rVV10": {"on_each_member's_sign": {"agree": 3, "disagree": 0}, "on_each_pair's_order": {"agree": 3, "disagree": 0}, "mean_difference": -0.463, "mean_absolute_difference_as_percent_of_the_mean_size": 17.1, "mean_absolute_difference_in_changes_between_members_as_percent_of_their_mean_size": 15.4}, "ωB97M-V against r²SCAN+rVV10": {"on_each_member's_sign": {"agree": 3, "disagree": 0}, "on_each_pair's_order": {"agree": 3, "disagree": 0}, "mean_difference": -0.21, "mean_absolute_difference_as_percent_of_the_mean_size": 7.8, "mean_absolute_difference_in_changes_between_members_as_percent_of_their_mean_size": 12.3}, "RPBE against r²SCAN+rVV10": {"on_each_member's_sign": {"agree": 3, "disagree": 0}, "on_each_pair's_order": {"agree": 3, "disagree": 0}, "mean_difference": -1.07, "mean_absolute_difference_as_percent_of_the_mean_size": 39.4, "mean_absolute_difference_in_changes_between_members_as_percent_of_their_mean_size": 107.7}}}, {"quantity": "the energy of the whole removal from the bulk crystal, in eV", "methods_and_checks": ["A model of a step in thermal atomic layer etching. Materials and reagents are varied systematically, so this pair needn't be a known or workable etch. Each value is the energy of its equation's right side less the left, so a large positive one is a very unfavourable step. What isn't in square brackets is a gas. Each gas is the one written molecule, though some would condense or form dimers, as those of Al and Ga do strongly. Plane-wave PAW DFT, with no zero-point terms. Learned potentials proposed the structures, r²SCAN+rVV10 converged them, and any other method is a single point on those. RPBE has no dispersion term, so can put a state that dispersion binds, as it does a large adsorbed molecule, far too high. This sort missed our check against the temperatures at which chlorosilanes and TiCl₄ begin to etch fluoride powders, which tests only an order. Over 17 cases, the energy of an atom's whole removal from one flat face in r²SCAN+rVV10 put 28 of 38 like pairs (74%) in the measured order, where the mark was 75% and chance gives 50%. Those cases rest on seven slabs, and no other ligand or sort of surface was tested. With two or more ligands on the atom, one search alone can miss a far lower form. "], "members": [{"member": "1", "note": "[Al's share of the crystal] + Hacnac → AlF₂(acnac) + HF.", "r²SCAN+rVV10": 2.35, "HSE06-D3(BJ)": 2.04, "rev-vdW-DF2": 1.89, "RPBE": 1.02, "ωB97M-V": 2.18}, {"member": "2", "note": "[Al's share of the crystal] + 2 Hacnac → AlF(acnac)₂ + 2 HF.", "r²SCAN+rVV10": 2.53, "HSE06-D3(BJ)": 2.23, "rev-vdW-DF2": 2.14, "RPBE": 1.51, "ωB97M-V": 2.36}, {"member": "3", "note": "[Al's share of the crystal] + 3 Hacnac → Al(acnac)₃ + 3 HF. Its own record lists a doubt.", "r²SCAN+rVV10": 3.0, "HSE06-D3(BJ)": 2.68, "rev-vdW-DF2": 2.64, "RPBE": 2.38, "ωB97M-V": 2.76}], "agreement": {"margin": 0.03, "all methods but RPBE": {"on_each_member's_sign": {"agree": 3, "disagree": 0}, "on_each_pair's_order": {"agree": 3, "disagree": 0}}, "all methods": {"on_each_member's_sign": {"agree": 3, "disagree": 0}, "on_each_pair's_order": {"agree": 3, "disagree": 0}}, "HSE06-D3(BJ) against r²SCAN+rVV10": {"on_each_member's_sign": {"agree": 3, "disagree": 0}, "on_each_pair's_order": {"agree": 3, "disagree": 0}, "mean_absolute_difference_as_percent_of_the_mean_size": 11.8, "mean_absolute_difference_in_changes_between_members_as_percent_of_their_mean_size": 3.1}, "rev-vdW-DF2 against r²SCAN+rVV10": {"on_each_member's_sign": {"agree": 3, "disagree": 0}, "on_each_pair's_order": {"agree": 3, "disagree": 0}, "mean_difference": -0.403, "mean_absolute_difference_as_percent_of_the_mean_size": 15.4, "mean_absolute_difference_in_changes_between_members_as_percent_of_their_mean_size": 15.4}, "ωB97M-V against r²SCAN+rVV10": {"on_each_member's_sign": {"agree": 3, "disagree": 0}, "on_each_pair's_order": {"agree": 3, "disagree": 0}, "mean_difference": -0.193, "mean_absolute_difference_as_percent_of_the_mean_size": 7.4, "mean_absolute_difference_in_changes_between_members_as_percent_of_their_mean_size": 10.8}, "RPBE against r²SCAN+rVV10": {"on_each_member's_sign": {"agree": 3, "disagree": 0}, "on_each_pair's_order": {"agree": 3, "disagree": 0}, "mean_difference": -0.99, "mean_absolute_difference_as_percent_of_the_mean_size": 37.7, "mean_absolute_difference_in_changes_between_members_as_percent_of_their_mean_size": 109.2}}}]}